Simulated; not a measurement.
{"material": "amorphous SiO₂/largely crystalline HfO₂ with an oxide layer of 75% Dy and 25% Cs", "family": "dipole layers between amorphous silica and largely crystalline hafnia", "design": {"dopant": "Dy", "codopant": "Cs", "share": 25}, "added_cations_1e14_per_cm2": {"Cs": 1.81, "Dy": 5.44}, "method": "Learned potentials made this structure. NEP89 quenched the two films, and PET-MAD relaxed them, and then, with every mass set to 25 u, melted the middle of the stack at 5000 K, held it at 3200 K for 4.5 ps, cooled it to 1400 K in 9 ps and then to 100 K, and relaxed it. r²SCAN in our DFT code at 500 eV (PAW, Γ point, dipole correction) then relaxed it for up to 12 steps, towards 0.12 eV/Å. Atoms tagged 0 stayed where the potentials put them, and those tagged 2 moved as one body. The undoped stacks' and crystalline oxides' values were calculated beforehand in our DFT code, with the same PAW files. A threshold shift is the vacuum step of a blank, which is the same stack with a layer of HfO₂, less this stack's. The learned potential is poor for open 4f shells, so it melted Y in place of Dy, and only the DFT relaxation tells the two apart. There Dy is trivalent, with its 4f electrons held in the core, so their levels are left out of the gap.", "check_against_measurements": "This method missed its check: for six elements, differences between mean shifts were 0.32 V off, where 0.25 was allowed and predicting no change gives 0.44. That supports a large change's direction, and not its size. The other quantities are unchecked. No measured shift was compared for Cs. Measured with Dy alone, in other stacks: about −0.25 V from a 1 nm cap, of which an unknown share reached the interface (Van Elshocht et al., Journal of Vacuum Science and Technology B 27, 209, 2009).", "limits": "There is no silicon channel, gate metal or fixed charge, and the layer was put at the interface by hand. The potentials have no explicit long-range electrostatics. PET-MAD's energies favour large dipoles more than r²SCAN's do, so it probably exaggerates differences between layers. The slab's free faces can set its gap. The melt's height is fixed by an assumed volume for each oxide, which the added thickness mostly repeats.", "note": "This is one small glass. Its step scatters from glass to glass by 0.6 to 1.2 V, depending on the layer, so only the mean of many is a prediction. A state's shares are as our DFT code divides it among the atoms, and another division would give other shares.", "caution": "Some of these results are doubtful; see the notes after them.", "zero_of_the_shifts": "The blank only adds HfO₂ to HfO₂, which should shift nothing, yet its vacuum step lies 0.26 ± 0.05 V from that of the stack with no layer, for an unknown cause. So the zero of these shifts is unsure by about that much, and those from the blank were mostly more negative than the measured ones.", "threshold_shift_of_all_cells_V": {"mean": -0.76, "standard_error": 0.079, "cells": 125, "mean_from_the_stack_with_no_layer": -0.489}, "r2SCAN": {"vacuum_step_hafnia_less_silica_eV": -0.091, "slab_gap_eV": 3.712, "highest_filled_state_shares": {"Si": 0.0, "O": 0.94, "Hf": 0.0, "Dy": 0.05, "Cs": 0.0}, "lowest_empty_state_shares": {"Si": 0.18, "O": 0.65, "Hf": 0.03, "Dy": 0.07, "Cs": 0.07}, "threshold_shift_V": -1.704, "largest_force_left_eV_per_angstrom": 0.089, "dopants": {"Cs": {"effective_coordination_number": 5.11, "oxygen_bond_angstrom": 3.104, "share_of_its_oxygens_on_Si": 0.0, "share_of_its_oxygens_on_Hf": 0.78}, "Dy": {"effective_coordination_number": 4.93, "oxygen_bond_angstrom": 2.228, "share_of_its_oxygens_on_Si": 0.17, "share_of_its_oxygens_on_Hf": 0.61}}, "Si_O_Si_bridges": 47, "oxygens_on_one_Si": 2, "O_O_bonds": 0}, "structure_from_the_learned_potentials": {"cell_angstrom": [10.5, 10.5, 30.0], "elements": "Si O O Si O O Si O O O O O O O O O O O Si Si O Si O O O O Si Si O O Si O O Si Si O Si O Si Si O O O O Si Si O O O O O O O Si Si O O O Si Si Si O O Si O O O Si O O O Si O O O O Hf O O O O Hf O O O O Hf O O O O O O Hf O Hf O O Hf O O O O Hf Hf Hf Hf Hf O Hf Hf Hf Hf O Hf Hf Hf O Hf O O O O Hf O Hf O O O O O O O O O O Hf O O Hf O Hf O O Dy Dy O O Dy O O O Cs Cs Dy O O Dy O Dy O O", "tags": "001001101000110110010000100110111011001001111000011011011100100101110101111211211112112222121222212212221121211121221122111221112212122211222112111111111111111111", "positions_angstrom": [[9.808, 4.388, 6.256], [6.827, 3.411, 8.05], [10.215, 6.438, 12.632], [0.954, 9.727, 6.703], [6.502, 7.398, 5.707], [4.866, 6.812, 10.16], [2.976, 4.498, 9.411], [2.878, 5.903, 8.612], [8.622, 7.854, 9.991], [0.759, 0.532, 5.717], [5.803, 4.938, 6.259], [9.678, 7.114, 7.711], [5.304, 5.753, 12.47], [4.258, 1.378, 11.901], [9.866, 4.404, 7.87], [2.96, 8.335, 9.409], [9.551, 1.36, 12.38], [4.779, 7.23, 7.544], [6.358, 0.833, 6.691], [8.426, 0.273, 12.787], [8.28, 4.0, 5.861], [10.03, 7.358, 6.148], [0.396, 3.266, 5.763], [7.738, 0.859, 7.59], [6.303, 4.573, 10.339], [0.888, 8.255, 6.022], [6.811, 3.658, 6.453], [9.527, 9.085, 10.579], [2.699, 9.89, 11.558], [4.859, 0.7, 7.407], [10.412, 4.041, 9.334], [1.276, 8.785, 15.027], [6.096, 3.174, 12.538], [3.263, 0.778, 7.842], [5.834, 3.418, 9.308], [3.293, 4.831, 10.993], [3.914, 7.117, 8.887], [10.159, 9.804, 7.725], [5.837, 1.775, 11.712], [6.037, 6.415, 6.902], [4.265, 3.652, 8.868], [10.436, 3.794, 12.428], [6.028, 2.02, 10.118], [1.535, 3.827, 9.272], [4.085, 6.18, 11.445], [0.844, 1.93, 6.568], [7.196, 6.24, 8.061], [6.655, 10.052, 5.71], [10.175, 5.834, 5.581], [1.578, 1.788, 11.515], [9.893, 5.236, 10.306], [2.39, 1.992, 7.131], [0.615, 8.629, 10.678], [2.902, 0.93, 11.078], [7.415, 8.677, 6.104], [8.996, 9.349, 12.117], [9.932, 2.695, 10.142], [3.152, 0.963, 9.469], [9.21, 0.554, 8.237], [8.287, 7.394, 8.479], [0.041, 2.373, 11.628], [6.299, 2.237, 5.846], [8.869, 8.301, 5.46], [2.241, 8.504, 10.864], [10.222, 1.77, 7.768], [8.001, 5.035, 12.281], [6.912, 0.672, 12.235], [6.475, 4.659, 11.946], [7.6, 8.695, 7.747], [9.16, 0.007, 9.805], [2.43, 9.941, 7.371], [9.632, 5.164, 11.933], [7.841, 5.544, 18.884], [6.333, 8.046, 20.505], [6.21, 2.792, 20.816], [6.248, 9.046, 24.529], [7.984, 1.578, 20.391], [6.299, 5.533, 20.95], [2.75, 9.048, 24.531], [9.777, 2.727, 20.536], [2.767, 9.386, 17.152], [9.78, 9.535, 19.144], [4.621, 3.089, 18.761], [4.494, 6.643, 22.526], [4.472, 8.309, 18.885], [7.851, 3.011, 18.925], [4.492, 2.645, 24.103], [9.746, 6.607, 24.488], [0.996, 9.368, 22.717], [2.746, 3.794, 24.54], [9.392, 4.226, 17.069], [6.244, 1.352, 24.473], [2.784, 2.812, 20.508], [2.746, 10.483, 22.997], [0.988, 1.397, 22.518], [6.248, 10.483, 23.0], [4.492, 1.392, 22.517], [1.045, 3.394, 18.7], [9.747, 10.487, 23.003], [9.748, 9.05, 24.535], [1.07, 8.358, 18.885], [4.497, 9.366, 22.712], [7.996, 1.396, 22.521], [4.498, 7.899, 24.107], [2.967, 4.335, 19.008], [8.02, 6.942, 20.387], [0.994, 2.645, 24.108], [0.904, 6.913, 20.386], [6.241, 3.794, 24.53], [1.053, 1.742, 20.358], [6.258, 4.222, 19.409], [9.628, 4.201, 19.115], [7.999, 7.899, 24.108], [8.01, 0.214, 18.849], [6.244, 5.234, 23.006], [2.745, 5.234, 23.013], [4.498, 1.676, 20.432], [0.196, 6.305, 15.717], [0.997, 7.901, 24.112], [9.744, 1.354, 24.478], [8.193, 8.155, 18.555], [2.735, 0.303, 20.88], [1.069, 0.456, 18.812], [9.746, 5.237, 23.014], [8.0, 6.645, 22.525], [2.824, 9.528, 19.2], [9.717, 8.077, 20.653], [6.053, 9.719, 17.011], [7.997, 4.119, 22.72], [8.0, 9.368, 22.715], [2.736, 8.014, 20.672], [2.746, 6.606, 24.484], [4.673, 5.575, 18.989], [2.742, 1.352, 24.468], [0.995, 4.12, 22.725], [6.249, 6.603, 24.478], [4.525, 6.983, 20.411], [4.487, 0.365, 18.935], [4.492, 4.116, 22.715], [7.994, 2.648, 24.107], [9.744, 3.796, 24.54], [6.134, 9.557, 18.996], [2.586, 5.5, 20.642], [0.992, 6.648, 22.53], [0.893, 4.048, 16.342], [8.902, 6.401, 17.05], [2.543, 5.258, 17.212], [6.258, 0.265, 20.818], [8.001, 9.663, 16.3], [2.935, 7.314, 11.838], [1.652, 2.156, 15.779], [0.185, 6.06, 18.601], [4.548, 8.462, 14.701], [4.739, 1.828, 16.13], [1.232, 0.142, 16.336], [9.975, 9.637, 17.095], [8.236, 7.701, 15.437], [10.055, 7.846, 14.187], [9.718, 5.47, 20.868], [1.668, 7.376, 16.911], [8.401, 0.024, 14.349], [9.763, 0.263, 20.826]]}, "structure_after_r2SCAN": {"cell_angstrom": [10.5, 10.5, 30.0], "elements": "Si O O Si O O Si O O O O O O O O O O O Si Si O Si O O O O Si Si O O Si O O Si Si O Si O Si Si O O O O Si Si O O O O O O O Si Si O O O Si Si Si O O Si O O O Si O O O Si O O O O Hf O O O O Hf O O O O Hf O O O O O O Hf O Hf O O Hf O O O O Hf Hf Hf Hf Hf O Hf Hf Hf Hf O Hf Hf Hf O Hf O O O O Hf O Hf O O O O O O O O O O Hf O O Hf O Hf O O Dy Dy O O Dy O O O Cs Cs Dy O O Dy O Dy O O", "tags": "001001101000110110010000100110111011001001111000011011011100100101110101111211211112112222121222212212221121211121221122111221112212122211222112111111111111111111", "positions_angstrom": [[9.808, 4.388, 6.256], [6.827, 3.411, 8.05], [10.064, 6.559, 12.586], [0.954, 9.727, 6.703], [6.502, 7.398, 5.707], [4.856, 6.816, 10.162], [2.976, 4.503, 9.418], [2.878, 5.903, 8.612], [8.599, 7.866, 9.985], [0.759, 0.532, 5.717], [5.803, 4.938, 6.259], [9.678, 7.114, 7.711], [5.285, 5.76, 12.464], [4.223, 1.392, 11.873], [9.866, 4.404, 7.87], [2.95, 8.334, 9.4], [9.526, 1.418, 12.4], [4.779, 7.23, 7.544], [6.358, 0.833, 6.691], [8.398, 0.327, 12.783], [8.28, 4.0, 5.861], [10.03, 7.358, 6.148], [0.396, 3.266, 5.763], [7.738, 0.859, 7.59], [6.301, 4.587, 10.325], [0.888, 8.255, 6.022], [6.811, 3.658, 6.453], [9.506, 9.098, 10.569], [2.635, 9.907, 11.522], [4.859, 0.7, 7.407], [10.406, 4.061, 9.345], [0.584, 8.875, 14.931], [6.033, 3.198, 12.518], [3.263, 0.778, 7.842], [5.832, 3.425, 9.311], [3.297, 4.839, 10.991], [3.914, 7.117, 8.887], [10.159, 9.804, 7.725], [5.799, 1.794, 11.708], [6.037, 6.415, 6.902], [4.265, 3.652, 8.868], [10.433, 3.868, 12.413], [6.018, 2.028, 10.113], [1.528, 3.841, 9.273], [4.065, 6.205, 11.457], [0.844, 1.93, 6.568], [7.196, 6.24, 8.061], [6.655, 10.052, 5.71], [10.175, 5.834, 5.581], [1.556, 1.821, 11.518], [9.867, 5.266, 10.288], [2.39, 1.992, 7.131], [0.58, 8.641, 10.629], [2.865, 0.941, 11.07], [7.415, 8.677, 6.104], [8.918, 9.404, 12.071], [9.923, 2.719, 10.151], [3.13, 0.976, 9.458], [9.21, 0.554, 8.237], [8.287, 7.394, 8.479], [0.027, 2.425, 11.649], [6.299, 2.237, 5.846], [8.869, 8.301, 5.46], [2.207, 8.505, 10.852], [10.222, 1.77, 7.768], [7.973, 5.016, 12.272], [6.89, 0.718, 12.24], [6.442, 4.672, 11.937], [7.6, 8.695, 7.747], [9.147, 0.019, 9.791], [2.43, 9.941, 7.371], [9.596, 5.223, 11.92], [7.128, 5.701, 18.764], [5.617, 8.202, 20.44], [5.506, 2.94, 20.69], [5.548, 9.206, 24.408], [7.31, 1.724, 20.268], [5.587, 5.681, 20.82], [2.05, 9.209, 24.41], [9.094, 2.887, 20.418], [2.015, 9.569, 17.067], [9.1, 9.641, 19.074], [3.925, 3.235, 18.614], [3.794, 6.803, 22.405], [3.808, 8.446, 18.748], [7.171, 3.169, 18.826], [3.792, 2.806, 23.981], [9.046, 6.767, 24.366], [0.296, 9.528, 22.596], [2.046, 3.954, 24.419], [8.67, 4.396, 16.962], [5.544, 1.513, 24.352], [2.079, 2.964, 20.345], [2.046, 10.643, 22.876], [0.288, 1.558, 22.396], [5.548, 10.644, 22.879], [3.792, 1.553, 22.396], [0.343, 3.584, 18.55], [9.047, 10.647, 22.882], [9.048, 9.211, 24.414], [0.414, 8.525, 18.883], [3.797, 9.526, 22.59], [7.296, 1.557, 22.4], [3.798, 8.06, 23.986], [2.278, 4.491, 18.864], [7.302, 7.083, 20.292], [0.294, 2.805, 23.986], [0.22, 7.062, 20.298], [5.541, 3.954, 24.409], [0.346, 1.878, 20.225], [5.559, 4.358, 19.29], [8.931, 4.361, 19.0], [7.299, 8.06, 23.987], [7.392, 0.378, 18.68], [5.544, 5.394, 22.885], [2.045, 5.395, 22.892], [3.798, 1.835, 20.302], [-0.545, 6.421, 15.608], [0.297, 8.062, 23.991], [9.044, 1.515, 24.357], [7.408, 8.322, 18.505], [2.013, 0.468, 20.734], [0.273, 0.604, 18.653], [9.046, 5.397, 22.893], [7.3, 6.806, 22.404], [2.161, 9.669, 19.098], [9.008, 8.222, 20.559], [5.44, 9.806, 16.923], [7.297, 4.28, 22.599], [7.3, 9.528, 22.594], [2.092, 8.173, 20.589], [2.046, 6.766, 24.362], [3.998, 5.737, 18.821], [2.042, 1.512, 24.347], [0.295, 4.281, 22.604], [5.549, 6.764, 24.357], [3.834, 7.121, 20.295], [3.824, 0.498, 18.829], [3.792, 4.277, 22.594], [7.294, 2.808, 23.986], [9.044, 3.956, 24.418], [5.503, 9.681, 18.924], [1.899, 5.658, 20.491], [0.292, 6.808, 22.408], [0.183, 4.208, 16.25], [8.21, 6.576, 16.971], [1.825, 5.47, 17.102], [5.607, 0.418, 20.676], [7.395, 9.772, 16.204], [2.891, 7.312, 11.807], [0.818, 2.264, 15.669], [-0.541, 6.268, 18.478], [4.278, 7.391, 15.927], [3.886, 1.654, 16.036], [0.44, 0.222, 16.177], [9.357, 9.349, 17.006], [7.467, 7.825, 15.33], [9.414, 7.935, 14.108], [9.019, 5.627, 20.741], [0.831, 7.592, 16.834], [8.386, -0.006, 14.337], [9.067, 0.418, 20.718]]}, "notes_on_the_results": {"known_limit": "Where our DFT code holds a lanthanide's 4f shell in the core, it uses pslibrary's PAW files with an added f projector. That projector was set by agreement with VASP, so a repeat in VASP isn't wholly independent. "}, "run_times": ["melt and quench of 2 cells with the learned potential PET-MAD, 64 runs (162 atoms): 1,912 to 5,877 s each on 4 vCPUs (AMD EPYC, Intel Xeon).", "r²SCAN relaxation in our DFT code, 126 runs (162 atoms): 134 to 1,678 s each on 16 vCPUs (AMD EPYC, Intel Xeon).", "HSE06 single point in our DFT code, 4 runs (162 atoms): 499 to 772 s each on 16 vCPUs (AMD EPYC)."]}